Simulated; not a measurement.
{"formula": "Ba4Mg3Zn2", "space_group": "C2/m", "property": "electric field gradients and quadrupole couplings", "method": {"name": "r²SCAN", "program": "dft", "known_error": "These runs use the DFT code's usual PAW data, as the ground state did."}, "notes": ["The gradients are for atoms at rest. Vzz is the tensor's principal value of largest size. A coupling is the size of eQVzz/h, for the isotope's tabulated quadrupole moment Q (Stone, IAEA, INDC(NDS)-0833, 2021). A site's number counts its element's sites in the structure's order.", "The remaining notes are on the crystal's structure and ground state.", "r²SCAN can give a metal moments that are too large, or that the real one lacks, and can choose the wrong order."], "caution": "Some of these results are doubtful; see the notes after them.", "values": {"sites": {"Ba1": {"Vzz_1e21_V_per_m2": 6.33, "asymmetry": 0.08, "isotope": "137Ba", "quadrupole_coupling_size_MHz": 36.1, "highest_NQR_line_MHz": 18.1}, "Ba2": {"Vzz_1e21_V_per_m2": 5.24, "asymmetry": 0.72, "isotope": "137Ba", "quadrupole_coupling_size_MHz": 29.9, "highest_NQR_line_MHz": 16.2}, "Mg1": {"Vzz_1e21_V_per_m2": 1.09, "asymmetry": 0.67, "isotope": "25Mg", "quadrupole_coupling_size_MHz": 5.23, "highest_NQR_line_MHz": 1.46}, "Mg2": {"Vzz_1e21_V_per_m2": 0.51, "asymmetry": 0.76, "isotope": "25Mg", "quadrupole_coupling_size_MHz": 2.45, "highest_NQR_line_MHz": 0.674}, "Zn": {"Vzz_1e21_V_per_m2": 1.36, "asymmetry": 0.35, "Vzz_axis": "at 81° to its shortest bond (to Mg)", "isotope": "67Zn", "quadrupole_coupling_size_MHz": 4.03, "highest_NQR_line_MHz": 1.18}}}, "structure": {"cell": {"a": 18.971, "b": 4.468, "c": 8.464, "beta": 109.47}, "sites": [["Ba", "4i", 0.2339, 0, 0.2011], ["Ba", "4i", 0.4238, 0, 0.6263], ["Mg", "2a", 0, 0, 0], ["Mg", "4i", 0.0932, 0, 0.757], ["Zn", "4i", 0.4064, 0, 0.036]], "relaxed_in": "r²SCAN", "starting_structure": "a calculated one from the Alexandria database"}, "ground_state": {"method": "r²SCAN", "program": "dft", "energy_above_hull_meV_per_atom": 46, "magnetic_order": "ferromagnetic"}, "notes_on_the_results": {"notes": ["At Zn, a coarser mesh of k-points changes the gradient by 9%.", "At Ba1, Ba2, Mg1 and Mg2, a coarser mesh of k-points may change the gradient by up to a quarter, or by 0.04 × 10²¹ V/m² where it is small.", "The gradients are those of the magnetic state, whose order, uneven filling of the orbitals or slight distortion can give a site a gradient or an asymmetry that the structure's symmetry forbids. Where it makes a site's atoms differ, the largest is given. Vzz runs from +0.49 to +1.36 at Zn, from +6.00 to +6.33 at Ba1, from +3.87 to +5.24 at Ba2 and from +0.48 to +0.51 at Mg2. An NQR line leaves out the hyperfine field of that order, which would split it.", "The remaining notes are on the crystal's structure and ground state.", "A distortion to a lower symmetry shifts atoms by up to 0.06 Å, which is averaged out in the structure that is given."]}, "run_times": {"this_property": ["r²SCAN single point with electric field gradients (9 atoms, 1,280 k-points, spin-polarised): 7.5 min on 16 vCPUs (Intel Xeon).", "r²SCAN single point with electric field gradients on a coarser k-mesh as a check (9 atoms, 588 k-points, spin-polarised): 3.6 min on 16 vCPUs (Intel Xeon).", "Together these used 3.0 vCPU-hours."]}}